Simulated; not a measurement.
{"formula": "Mn2O3Br", "space_group": "Pnma", "property": "a calculation that gave no result", "of": {"calculation": "magnetocrystalline anisotropy", "settings": {"functional": "r2SCAN", "self-consistent": false}}, "method": {"name": "magnetocrystalline anisotropy, for the crystal as relaxed in r²SCAN+U (U = 1.7 eV on Mn)", "program": "dft"}, "notes": ["The remaining notes are on the crystal's structure and ground state.", "In our tests on oxides, the gap in r²SCAN with a U missed measured ones by 0.5 eV on average, and was about as often too wide as too narrow.", "r²SCAN+U can choose the wrong magnetic order, or give one to a crystal that really has none."], "structure": {"cell": {"a": 5.851, "b": 6.703, "c": 8.382}, "sites": [["Mn", "4a", 0, 0, 0], ["Mn", "4c", 0.1761, 0.25, 0.2492], ["O", "4c", 0.1704, 0.25, 0.0245], ["O", "8d", 0.0667, 0.5652, 0.7776], ["Br", "4c", 0.1457, 0.25, 0.5443]], "relaxed_in": "r²SCAN+U (U = 1.7 eV on Mn)", "starting_structure": "a calculated one from the Materials Project"}, "ground_state": {"method": "r²SCAN+U", "program": "dft", "energy_above_hull_meV_per_atom": 155, "magnetic_order": "antiferromagnetic"}, "notes_on_the_results": {"notes": ["The anisotropy is not settled, since the spins' response to spin–orbit coupling comes out unstable. An unstable response may be the method's fault, or the calculated collinear order may be no minimum."]}, "run_times": {"this_calculation": ["r²SCAN single point with force-theorem magnetic anisotropy, stopped by an error, 3 runs (24 atoms, 54 k-points, spin-polarised): 56 s to 1.8 min each on 16 vCPUs (AMD EPYC), summing to 3.7 min."]}}